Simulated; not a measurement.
{"formula": "PbAl4O7", "space_group": "Pmn2_1", "property": "refractive index and optical absorption", "method": {"name": "r²SCAN by independent particles, moved to HSE06's gap, without excitons, local fields, phonons or spin–orbit coupling", "program": "dft", "known_error": "In our tests on 54 crystals with direct gaps over 1.2 eV, it missed the refractive index measured below the gap by 3% on average, while Abbe numbers were about a quarter too high, and absorption near the edge was often only half the measured."}, "notes": ["If p, d or f levels of Pb form a band edge, spin–orbit coupling mixes them, which can shrink the spread between polarisations.", "The onsets share the error of HSE06's gap. In our tests on 56 compounds of Tl, Pb or Bi, HSE06 without spin–orbit coupling missed the measured gap by 0.5 eV on average, and was usually too wide.", "The remaining notes are on the crystal's structure and ground state.", "The gap in r²SCAN is typically 20 to 30% too narrow, by our tests.", "With spin–orbit coupling a gap in r²SCAN is usually too narrow, so it needn't be nearer the real one than the gap without."], "caution": "Some of these results are doubtful; see the notes after them.", "values": {"refractive_index_at_long_wavelengths": 1.73, "electronic_permittivity": 2.99, "refractive_index_at_589_nm": 1.76, "refractive_index_at_589_nm_by_polarisation": {"along a": 1.76, "along b": 1.76, "along c": 1.74}, "birefringence_at_long_wavelengths": 0.017, "birefringence_at_589_nm": 0.018, "abbe_number": 39, "onset_of_direct_absorption_at_1_per_μm_eV": 5.69, "onset_above_band_gap_eV": 0.62, "onset_of_direct_absorption_at_10_per_μm_eV": 5.98, "direct_absorption_at_589_nm_per_μm": 0, "efficiency_of_an_ideal_solar_cell_0.5_μm_thick_by_direct_absorption_percent": 0.0}, "structure": {"cell": {"a": 12.741, "b": 5.164, "c": 4.938}, "sites": [["Pb", "2a", 0, 0.1661, 0], ["Al", "4b", 0.1199, 0.6733, 0.3793], ["Al", "4b", 0.2475, 0.1739, 0.366], ["O", "2a", 0, 0.7992, 0.2667], ["O", "4b", 0.1312, 0.3441, 0.2949], ["O", "4b", 0.1389, 0.7187, 0.7205], ["O", "4b", 0.2212, 0.8629, 0.2169]], "relaxed_in": "r²SCAN", "starting_structure": "a calculated one from the Alexandria database"}, "ground_state": {"method": "r²SCAN", "program": "dft", "energy_above_hull_meV_per_atom": 56, "magnetic_order": "none"}, "notes_on_the_results": {"notes": ["Every transition is moved up by 0.89 eV, which makes the least direct gap 5.69 eV, as in HSE06. The band gap in HSE06 is 5.06 eV, and without phonons nothing is absorbed between the two.", "The transition across r²SCAN's least direct gap, at Γ, is allowed: its Kane energy 2|p|²/m is 1.00 eV, as a mean over polarisations (1.8 along a, 1.2 along b and 0.00 along c). That is summed over the 2 transitions within about 0.03 eV of the lowest.", "Some polarisation reaches 1 per μm at 5.69 eV, and at 5.80 eV all of them do, a spread of 0.12 eV. By axis, it is first reached at 5.69 eV along a, 5.72 eV along b and 5.80 eV along c.", "Up to 13 eV, the mean ε₂, smoothed by 0.1 eV, has peaks of 3.7 at 7.3 eV, 3.4 at 7.9 eV and 2.2 at 9.0 eV.", "Spin–orbit coupling, which is left out, narrows the least direct gap by 0.42 eV, and may move the onsets by as much."]}, "run_times": {"this_property": ["HSE06 single point with band energies (24 atoms, 18 k-points, bands at 7 k-points): 32 s on 16 vCPUs (Intel Xeon).", "r²SCAN single point with independent-particle optics (24 atoms, 60 k-points, 30-point k-mesh for the optics, 139 bands, k·p interpolation between the k-points): 2.8 min on 4 vCPUs (Intel Xeon).", "r²SCAN single point with independent-particle optics (24 atoms, 60 k-points, 1 k-point for the optics, 45 empty bands): 73 s on 4 vCPUs (Intel Xeon).", "Together these used 25 vCPU-minutes."]}}